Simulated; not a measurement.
{"step": "CNH* → NH* + C*", "face": "PtSi(011)", "about": "Part of a network of reactions for the thermal atomic layer deposition of PtSi on itself. The slab was cut from the crystal at rev-vdW-DF2's lattice (a = 5.657, b = 3.626, c = 5.967 Å), and is 8.2 Å thick, with its lowest 50% of atoms held and Si outermost. In rev-vdW-DF2 it had the lowest surface energy of 37 endings of 9 low-index faces that aren't polar, each in its smallest cell, at chemical potentials midway between those of the film's equilibria with its two neighbouring solids. In rev-vdW-DF2's tests of this slab with Cl, CO and an adatom, a finer k-mesh than the energies' moved an energy of adsorption by up to 0.02 eV (1.4%), and more held layers by 0.11 eV (9.7%), where the percentages are of those energies' mean size.", "method": "Plane-wave PAW DFT in our DFT code. rev-vdW-DF2 made the structures and vibrations, from starts that learned potentials proposed, and r²SCAN+rVV10, optB88-vdW and RPBE are single points on those structures. optB88-vdW is close kin to rev-vdW-DF2, so their agreement shows little, and RPBE has no dispersion, so it binds large fragments too weakly. A star marks what is adsorbed. Each fragment is alone in its cell on a clean face, where a film that grows is crowded and rough. Energies are electronic, with no zero-point energy unless they say so. The slab is Pt48Si48, with its lowest 48 atoms held, in a cell of 1.58 nm² by 25 Å, with a dipole correction. Its k-mesh is 2×2 shifted for structures and 2×2 shifted for energies, which are extrapolated from a Gaussian smearing of 0.2 eV. Each energy had a search for lower electronic states. rev-vdW-DF2's also tested for a magnet, and the other methods have spin only where it found one. Wavenumbers are with the slab held still, so by the reduced mass the stretch of a bond to one of its atoms is too low, by up to about half where that atom is much the lighter. Reactants and products are each at their lowest found, and apart, from runs that aren't among those timed here. Atoms count as bonded within 1.22 times the sum of their covalent radii plus 0.1 Å, and hollows of different stacking aren't told apart.", "search": "The learned potential PET-MAD began 18 scans and 40 guesses with the bonds half made, and refined the lowest, which it also tried at 24 other places. Another learned potential climbed from 32 copies of the lowest tops. DFT tried 2 of the lowest paths, and a lower one may exist. Moves between sites and conformers are taken to be faster than the step. One calculator jumped between all these structures, which is the likely cause of any warning on its trajectory's energy.", "known_errors": ["Against 15 barriers of small molecules on Ru, Rh, Ir and NiAl, derived from measurements (three are those of functionals that match molecular beams, one of them RPBE), the mean absolute error was 0.41 eV (46% of the mean size) in rev-vdW-DF2, 0.50 (55%) in r²SCAN+rVV10, 0.35 (39%) in optB88-vdW and 0.16 (18%) in RPBE. On average rev-vdW-DF2 put the 7 from the gas 0.56 eV (77%) too low, the 5 splittings on the surface 0.29 eV (31%) too low and the 3 recombinations 0.28 eV (22%) too high. In rev-vdW-DF2, 29 differences between them of over 0.2 eV (0.87 on average) were 58% off, and 86% had the right sign. So rev-vdW-DF2 missed our pass mark (0.2 eV and 25%, with differences under 50% off and 85% right in sign). RPBE met it. Trends between faces are barely tested. No measured case had a halogen, a precursor or a large ligand, or was on Mo or a silicide.", "A random 162 steps were searched again on PET-MAD alone, about three times as hard and from another seed. In rev-vdW-DF2 its top was over 0.1 eV lower (about 14% of a typical barrier) in 24, and that much higher in 11. Only 10 of the lower ones were converged saddles that lead to the products, and those were at most 0.5 eV lower.", "As a test of the program alone, VASP made r²SCAN+rVV10 single points on the same structures for 1099 steps of smaller fragments without spin. Its barriers differed from our DFT code's by a mean 0.004 eV (0.6% of their mean size), and by at most 0.03."], "outcome": "The top is a saddle that was converged on DFT's forces, with a negative curvature along its mode. DFT relaxations from its two sides gave the structures before and after it. Those could stop at 0.05 eV/Å, so either may be a shelf and no true minimum.", "top_above_the_reactants_eV": {"rev-vdW-DF2": 2.19, "r²SCAN+rVV10": 2.35, "optB88-vdW": 2.18, "RPBE": 2.51, "range": "0.33 eV, 14% of their mean size (0.17 eV without RPBE)"}, "reaction_energy_eV": {"rev-vdW-DF2": 0.92, "r²SCAN+rVV10": 0.77, "optB88-vdW": 0.9, "RPBE": 1.1, "range": "0.33 eV, 36% of their mean size (0.15 eV without RPBE)", "signs": "agree"}, "rates": {"about": "By transition-state theory, at kT/h over the highest in free energy of the top and the two sides, with no tunnelling, diffusion or count of equivalent paths. Where two fragments meet, a constant is per site, and is to be multiplied by both coverages. The adsorbate's atoms vibrate harmonically on a rigid slab, with imaginary modes and those under 50 cm⁻¹ raised to that, which understates the entropy of what is loosely bound.", "°C": [200, 300, 400], "forward": {"rev-vdW-DF2_zero_point_change_to_the_top_eV": -0.02, "rev-vdW-DF2_prefactor_over_the_top_at_300_°C_per_s": "2.7e+11", "log10_rate_constant_per_s": {"rev-vdW-DF2": [-11.6, -7.6, -4.8], "r²SCAN+rVV10": [-13.3, -9.0, -6.0], "optB88-vdW": [-11.5, -7.5, -4.7], "RPBE": [-15.1, -10.5, -7.2], "range": [3.6, 3.0, 2.5], "range_without_RPBE": [1.8, 1.5, 1.3]}}, "backward": {"rev-vdW-DF2_zero_point_change_to_the_top_eV": -0.04, "rev-vdW-DF2_prefactor_over_the_top_at_300_°C_per_s": "7.9e+12", "log10_rate_constant_per_s": {"rev-vdW-DF2": [-0.3, 2.0, 3.7], "r²SCAN+rVV10": [-3.6, -0.7, 1.4], "optB88-vdW": [-0.4, 2.0, 3.6], "RPBE": [-1.9, 0.7, 2.6], "range": [3.3, 2.7, 2.3], "range_without_RPBE": [3.3, 2.7, 2.3]}}}, "in_rev-vdW-DF2": {"apart": {"CNH*": "C to 1 Si", "C*": "C to 2 Pt and 2 Si", "NH*": "N to 2 Si"}, "along_the_path": {"before": {"eV_against_the_top_on_the_structures_mesh": -1.58, "parting_C1–N2_Å": 1.39, "bonded": "C to 2 Pt and 2 Si; N to 1 Si"}, "top": {"eV_against_the_top_on_the_structures_mesh": 0.0, "parting_C1–N2_Å": 2.22, "bonded": "C to 2 Pt and 1 Si; N to 1 Si"}, "after": {"eV_against_the_top_on_the_structures_mesh": -0.29, "parting_C1–N2_Å": 2.93, "bonded": "C to 2 Pt and 1 Si; N to 1 Pt and 1 Si"}}, "at_the_top": {"bonds_to_the_slab_Å": {"C1–Si(s)": [1.85], "C1–Pt(s)": [2.04, 2.06], "N2–Si(s)": [1.69]}, "own_bonds_Å": {"N2–H3": 1.03}, "bader_charge_e": -1.85, "bader_charges_e": {"C1": -0.83, "N2": -1.4, "H3": 0.39}, "work_function_eV": {"clean": 5.07, "with_it": 5.01}, "d_band_centre_of_the_bonded_atoms_when_clean_eV": -3.4, "largest_move_of_a_slab_atom_Å": 1.19, "wavenumbers_cm-1": "355i 149 252 417 506 712 742 787 3396", "structure_Å": "C1 0.00 0.00 -0.02; N2 1.66 0.86 1.18; H3 2.34 0.46 1.84; Pt(s) -0.24 1.65 -1.20; Pt(s) 1.80 -0.40 -0.95; Si(s) -0.83 -1.39 0.87; Si(s) 1.91 2.06 0.01"}}, "notes_on_the_results": {"doubts": ["NH* moves an atom of the slab by 1.4 Å, so it doesn't simply lie on the face as that was cut.", "The top moves an atom of the slab by 1.19 Å, so it doesn't simply lie on the face as that was cut."]}, "run_times": ["a search for a fragment's poses with the learned potential PET-MAD (99 atoms): 256 s on 16 vCPUs (AMD EPYC).", "a search for a step's saddles with the learned potential PET-MAD (99 atoms): 999 s on 16 vCPUs (AMD EPYC).", "rev-vdW-DF2 search for a saddle and its ends in our DFT code, with the learned potential PET-MAD choosing the steps (99 atoms): 609 s on 16 vCPUs (AMD EPYC).", "rev-vdW-DF2 relaxation of a slab in our DFT code (96 atoms): 43 s on 16 vCPUs (AMD EPYC).", "rev-vdW-DF2 single point on a slab in our DFT code, with a search for lower electronic states, 3 runs (96 to 99 atoms): 25 to 312 s each on 16 vCPUs (AMD EPYC).", "r²SCAN+rVV10 single point on a slab in our DFT code, with a search for lower electronic states, 2 runs (96 to 99 atoms): 137 to 179 s each on 16 vCPUs (AMD EPYC).", "optB88-vdW single point on a slab in our DFT code, with a search for lower electronic states, 2 runs (96 to 99 atoms): 42 to 45 s each on 16 vCPUs (AMD EPYC).", "RPBE single point on a slab in our DFT code, with a search for lower electronic states, 2 runs (96 to 99 atoms): 25 to 61 s each on 16 vCPUs (AMD EPYC, Intel Xeon).", "searches for saddles and their ends with a learned potential, and not DFT (99 atoms): 47 s on one shared H100.", "rev-vdW-DF2 force constants of an adsorbate by finite differences in our DFT code (99 atoms): 1,060 s on 16 vCPUs (Intel Xeon)."]}